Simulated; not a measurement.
{"formula": "Ca5Ge2P", "space_group": "I4/mcm", "property": "magnetic moments under pressure", "method": {"name": "r²SCAN, from cells of slightly less and more volume with the shape and atoms relaxed, at 0 K", "program": "dft", "known_error": "In our tests of r²SCAN on three strongly magnetic metals, the net moment's fall with pressure was within 12% of the measured one in two of them, but three times too small in YFe₂, and in 29 crystals whose d ln m/d ln V was 1 or more, another meta-GGA found no magnetic order in half, and typically differed by a factor of two in the rest."}, "caution": "The crystal's structure or ground state is in some doubt; see the notes after the results.", "structure": {"cell": {"a": 7.632, "c": 14.283}, "sites": [["Ca", "4c", 0, 0, 0], ["Ca", "16l", 0.1723, 0.6723, 0.1451], ["Ge", "8h", 0.3803, 0.8803, 0], ["P", "4a", 0, 0, 0.25]], "relaxed_in": "r²SCAN", "starting_structure": "a guess, made by putting other elements into a known structure and scaling its cell"}, "values": {"log_moment_slope_with_log_volume": -0.13, "hydrostatic_bulk_modulus_GPa": 43.9}, "ground_state": {"method": "r²SCAN", "program": "dft", "energy_above_hull_meV_per_atom": 52, "magnetic_order": "ferromagnetic", "kind_of_order_is_decided_in_this_method": false}, "notes_on_the_results": {"notes": ["With 2% less and more volume (steps of 0.02 in ln V), and the shape and atoms relaxed, in the same magnetic order, the pressure changes by +0.91 and −0.84 GPa, which is a bulk modulus of 43.9 GPa. Each 1% of volume changes a by 0.27% and c by 0.47%.", "The integral of the spin density's size, which is 0.12 μB per atom, changes by +0.22% when squeezed and by −0.28% when stretched, so d ln m/d ln V is −0.13. The net moment changes by +0.002 and −0.003 μB per formula unit.", "The remaining notes are on the crystal's structure and ground state.", "The magnetic order is undecided, since a rougher run with opposed spins, which are slight within the atomic spheres, ended near or below parallel spins and wasn't followed up. DFT often gives a metal weak moments that the real one lacks, so this one's may not be real."]}, "run_times": {"this_property": ["r²SCAN relaxation in a fixed cell, 5 runs (16 atoms, 245 k-points, spin-polarised): from 24 s (2 steps) to 91 s (3 steps) on 16 vCPUs (Intel Xeon), summing to 4.1 min."]}}